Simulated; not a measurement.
{"formula": "NaLaNb2O7", "space_group": "I-4m2", "property": "relaxed structure and formation energy", "method": {"name": "r²SCAN", "program": "dft", "known_error": "On oxides and halides in our tests, it missed measured formation enthalpies by 0.07 eV per atom and volumes by 1% on average. Its competing phases and elements may have used any of our builds. Put on one zero, their energies agreed within 0.13 meV per atom in nine of ten, but about one magnetic run in fifty ended in another state."}, "notes": ["A learned potential took the relaxation's first steps, and DFT finished it. No distortion of lower symmetry was looked for, except any that an order of spins or orbitals brings, so the crystal may be unstable against one.", "The hull is built from a list of measured and predicted phases of these elements, in the same method. Most of those were relaxed by a learned potential and then loosely by DFT, which in a few left the potential's cell as it was.", "In our tests the cohesive energies of 22 transition metals missed by 0.4 eV per atom on average, and a compound carries its elements' errors in proportion.", "A label such as O1 counts that element's sites, in the structure's order.", "The formation energy is relative to bcc Na, double hcp La, bcc Nb and O₂ molecules.", "Our list of phases has no other structure of this formula, so none was compared.", "The relaxed crystal is itself among the listed phases, one from the Materials Project.", "The gap in r²SCAN is typically 20 to 30% too narrow, by our tests."], "values": {"formation_energy_eV_per_atom": -3.061, "energy_above_hull_meV_per_atom": 53, "cohesive_energy_eV_per_atom": 6.49, "band_gap_eV": 2.07, "gap_is_direct": false, "least_direct_gap_eV": 2.32, "density_g_per_cm3": 4.73, "volume_Å3_per_atom": 14.67, "magnetic_order": "none", "dimensions_of_bonding": 3, "is_polar": false, "nearest_neighbours_Å": {"Nb–O": 1.78, "Na–O": 2.33, "La–O": 2.67}, "neighbours": {"Na": "4 O at 2.33 Å [NaO₄ tetrahedron]", "La": "12 O (4 at 2.67, 4 at 2.69 and 4 at 2.75 Å) [LaO₁₂ cuboctahedron]", "Nb": "6 O (1 at 1.78, 4 at 1.99 and 1 at 2.28 Å) [NbO₆ octahedron, uneven bonds, angles 77 to 103°]", "O1": "2 Nb at 2.28 Å (180° apart) and 4 La at 2.75 Å", "O2 and O3": "2 Nb at 1.99 Å (154 to 156° apart) and 2 La at 2.67 to 2.69 Å", "O4": "1 Nb at 1.78 Å and 2 Na at 2.33 Å"}, "shortest_distances_of_other_pairs_Å": {"La–Nb": 3.57, "Na–Nb": 3.62, "Na–Na": 3.89, "La–La": 3.89, "Nb–Nb": 3.89}, "lowest_mixture_of_other_formulas": [{"formula": "LaNbO4", "space_group": "C2/c", "share_of_atoms": 0.545, "formation_energy_eV_per_atom": -3.424, "structure_is_from": "the Materials Project"}, {"formula": "NaNbO3", "space_group": "R3c", "share_of_atoms": 0.455, "formation_energy_eV_per_atom": -2.741, "structure_is_from": "the Materials Project"}], "energy_above_that_mixture_meV_per_atom": 53}, "structure": {"cell": {"a": 3.889, "c": 21.342}, "sites": [["Na", "2a", 0, 0, 0], ["La", "2c", 0, 0.5, 0.25], ["Nb", "4f", 0, 0.5, 0.6432], ["O", "2d", 0, 0.5, 0.75], ["O", "4e", 0, 0, 0.1626], ["O", "4e", 0, 0, 0.3361], ["O", "4f", 0, 0.5, 0.56]], "relaxed_in": "r²SCAN", "before_relaxation": {"source": "a calculated one from the Materials Project", "space_group": "I-4m2", "cell": {"a": 3.931, "c": 21.666}, "sites": [["Na", "2a", 0, 0, 0], ["La", "2c", 0, 0.5, 0.25], ["Nb", "4f", 0, 0.5, 0.6435], ["O", "2d", 0, 0.5, 0.75], ["O", "4e", 0, 0, 0.1636], ["O", "4e", 0, 0, 0.3357], ["O", "4f", 0, 0.5, 0.56]]}}, "notes_on_the_results": {"notes": ["Through its 4 O, Na shares corners with 4 Na (Na–O–Na 113°) and 4 Nb. Through its 12 O, La shares faces with 4 La and 8 Nb, and corners with 4 La. Through its 6 O, Nb shares faces with 4 La, and corners with 2 Na and 5 Nb (Nb–O–Nb 154 to 180°).", "No moments survive from a start with parallel spins.", "The band gap is indirect, from the zone-boundary point k = (0.5, 0.5, 0) to Γ. The least direct gap lies at Γ. Here k is in the reciprocal axes of the conventional cell."]}, "run_times": {"relaxation_and_ground_state": ["The learned potential PET-MAD, first guess at the structure, which DFT may not use (11 atoms): 9 s on 4 vCPUs (AMD EPYC).", "r²SCAN single point, 2 runs (11 atoms): 18 s (72 k-points, spin-polarised) and 21 s (256 k-points) on 4 vCPUs (Intel Xeon).", "r²SCAN relaxation (11 atoms, 72 k-points, 6 steps): 24 s on 4 vCPUs (Intel Xeon Platinum 8259CL).", "r²SCAN single point with band energies, 2 runs (11 atoms, 72 k-points): 4 s (bands at 15 k-points) and 14 s (bands at 56 k-points) on 4 vCPUs.", "Together these used 6.0 vCPU-minutes."]}}